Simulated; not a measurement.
{"molecule": "SnHF2", "what": "The cross section and rate for the ionisation of difluorohydridotin by electrons, with its polarisability, in the gas", "formula": "HF2Sn", "about": "Each species is calculated as one molecule in vacuum, in its lowest form found. Molecules are chosen to fill series, and some have never been made.", "series": ["The ions of MHF2, in the gas", "The ions of SnF2X, in the gas", "The ions of SnHX2, in the gas", "The ions of SnHₙF2, in the gas", "The ions of SnH₃₋ₙFₙ, in the gas", "The ions of SnHFₙ, in the gas"], "method": {"structure": "The lowest form found of the neutral, a doublet, from starts that the learned potential OrbMol-v2 proposed. It was relaxed in ωB97X-D3(BJ), in PySCF.", "cross_section": "The binary-encounter-Bethe (BEB) model of Kim and Rudd (Phys. Rev. A 50, 3954), a formula with no fitted constant, on the binding and kinetic energies of Hartree–Fock orbitals from PySCF 2.15.1. Those are in def2-TZVP. The level with the largest share (93%) of the orbital that ωB97X-D3(BJ)'s ion lacks is moved to ωB97M-V's vertical ionisation energy, as is any that lies above that, and the others keep Hartree–Fock's energies, which are often too deep. The rates depend strongly on those levels, so they're rougher than the peak. It's the total over all the ions that a collision gives, but leaves out excitation followed by autoionisation. Orbitals of like energies are listed together. Atoms beyond Ne have that basis uncontracted, and SBKJC core potentials, after Huo and Kim (Chem. Phys. Lett. 319, 576). Ionisation from those cores is left out.", "on_G₀W₀'s_levels": "The same sum, on ωB97X-D3(BJ)'s orbitals in that basis, with their binding energies from PySCF's G₀W₀ (density-fitted, by analytic continuation), and with no level moved. Each estimates a band of the photoelectron spectrum, without spin–orbit coupling, though beyond about 20 eV a real band often breaks up into satellites. Levels that DFT puts deeper than 40 eV only keep DFT's energies, and are marked so. A level's make-up is Löwdin's, in the free atoms' orbitals. Each spin has levels of its own, which only roughly stand for the ion's multiplets.", "dipole_and_polarisability": "ωB97M-V without its VV10 term, in PySCF, with all electrons in x2c-TZVPPall and diffuse functions. The polarisability is the electronic part alone, from the dipole in small static fields."}, "checks_against_measurements": ["On 13 measured peak cross sections of main-group molecules (etchants, CO2 and halides of Si, Ga, Ge and Sn), BEB on Hartree–Fock's levels is off by a mean of 1.54 Å² (20.6%), and it misses the limits that were set beforehand (20% in values, 50% in their differences, and 85% of those with the right sign). Its mean signed error is -9.8%, and its largest is 3.71 Å². Its differences between related molecules are 38% off, and 10 of the 11 that are clearly not zero have the right sign. On those 13, BEB on G₀W₀'s levels is off by 22.7%, and misses the limits too. On 7 more (alcohols, oxides of nitrogen and C2H2), which are too few to judge, the two are off by 12.5% and 20.6%, or 16.1% and 19.5% with a rough value for SiMe4.", "The rates, and the cross sections away from the peak, aren't checked.", "On 240 measured photoelectron bands up to 20 eV, of 50 small closed-shell molecules with no metal (matched in order), G₀W₀ is off by a mean of 0.24 eV (1.6%) and at most 1.0 eV, which passes the limit of 3% that was set beforehand. On 58 measured first bands of closed shells, many with heavy atoms, G₀W₀ is off by a mean of 0.15 eV (1.3%) and at most 0.5 eV, which passes the limit of 3% that was set beforehand. Radicals' aren't checked.", "On 16 measured polarisabilities (of hydrides, halides, three metallocenes and OsO4), ωB97M-V is off by a mean of 0.31 Å³ (3.6%), which passes the limit of 6% that was set beforehand, as do its trends. It had no case like this one, so this counts as unchecked."], "vertical_ionisation_energy_eV": {"ωB97M-V": 10.0, "PBE0-D3(BJ)": 10.01, "r²SCAN-D4": 10.0, "B2GP-PLYP-D3(BJ)": 10.02, "CCSD(T)": 9.98}, "Hartree–Fock_orbitals_[binding_eV,kinetic_eV,electrons]": [[10.8, 21.1, 1, "moved to the ionisation energy"], [13.8, 31.4, 1], [15.2, 43.3, 1], [16.2, 83.1, 3], [16.7, 78.8, 3], [17.0, 75.0, 3], [17.3, 77.5, 1], [19.1, 54.6, 1], [19.9, 47.2, 1], [41.3, 104.2, 4], [714.2, 1013.5, 4]], "BEB_cross_section_Å²": {"10 eV": 0.000148, "12 eV": 0.169, "15 eV": 0.438, "20 eV": 1.34, "30 eV": 3.13, "50 eV": 4.76, "70 eV": 5.31, "100 eV": 5.43, "200 eV": 4.67, "500 eV": 2.94, "1000 eV": 1.84}, "its_peak": {"eV": 92, "Å²": 5.44}, "BEB_rate_coefficient_for_Maxwellian_electrons_m³_per_s": {"kT = 2 eV": {"value": 8.4e-17, "with_the_methods'_highest_and_lowest_ionisation_energies": [8.2e-17, 8.5e-17]}, "kT = 3 eV": {"value": 7.1e-16, "with_the_methods'_highest_and_lowest_ionisation_energies": [7e-16, 7.1e-16]}, "kT = 5 eV": {"value": 5.1e-15, "with_the_methods'_highest_and_lowest_ionisation_energies": [5.1e-15, 5.1e-15]}, "kT = 10 eV": {"value": 3.1e-14, "with_the_methods'_highest_and_lowest_ionisation_energies": [3.1e-14, 3.1e-14]}}, "on_G₀W₀'s_levels": {"G₀W₀_levels_[binding_eV,kinetic_eV,electrons,make-up]": [[10.2, 26.9, 1, "38% Sn 5p, 25% Sn 5s"], [13.2, 52.4, 1, "54% F 2p, 29% H 1s"], [13.9, 64.7, 1, "71% F 2p, 21% H 1s"], [14.1, 84.8, 3, "99% F 2p"], [14.5, 80.2, 2, "96% F 2p"], [14.9, 65.4, 1, "78% F 2p"], [15.0, 76.3, 2, "91% F 2p"], [15.2, 57.9, 1, "66% F 2p"], [15.4, 78.2, 1, "92% F 2p"], [17.6, 44.0, 1, "48% F 2p, 35% Sn 5s"], [18.1, 38.0, 1, "41% Sn 5s, 39% F 2p"], [35.4, 104.8, 4, "92% F 2s"], [672.7, 1012.9, 4, "100% F 1s", "DFT's"]], "BEB_cross_section_Å²": {"12 eV": 0.124, "15 eV": 0.45, "20 eV": 1.75, "30 eV": 3.73, "50 eV": 5.54, "70 eV": 6.13, "100 eV": 6.24, "200 eV": 5.33, "500 eV": 3.34, "1000 eV": 2.08}, "its_peak": {"eV": 90, "Å²": 6.26}, "BEB_rate_coefficient_for_Maxwellian_electrons_m³_per_s": {"kT = 2 eV": 8.1e-17, "kT = 3 eV": 7.9e-16, "kT = 5 eV": 6.1e-15, "kT = 10 eV": 3.6e-14}, "agreement": "Its first level, at 10.23 eV, is 2% above ωB97M-V's vertical ionisation energy. Its peak is 15% above that on Hartree–Fock's levels, and its rate at kT = 3 eV is 12% above theirs."}, "in_ωB97M-V": {"dipole_moment_D": 3.48, "mean_polarisability_Å³": 5.84}, "atoms_in_ωB97X-D3(BJ)_Å": "Sn 0.000 0.000 0.000; H 1.458 0.856 0.390; F -0.839 0.982 -1.422; F 0.543 -1.612 -0.894", "run_times": ["ωB97X-D3(BJ) relaxations of a neutral species, with its vibrations, and its single points in four functionals and with spin–orbit coupling, and its ions at that structure, its Hartree–Fock orbitals and its dipole in small fields, in PySCF (4 atoms): 228 s on 4 vCPUs (AMD EPYC).", "ωB97X-D3(BJ) single points of a neutral and its cation, with the neutral's Hartree–Fock orbitals and G0W0 levels, in PySCF (4 atoms): 27 s on 4 vCPUs (Intel Xeon)."]}